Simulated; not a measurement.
{"formula": "Ni3Cr2O8", "space_group": "C222_1", "property": "lattice thermal conductivity", "of": {"temperature_K": 300}, "method": {"name": "the phonons' Boltzmann equation with three-phonon, four-phonon and isotope scattering but none by spins, and wave-like tunnelling between branches, on forces from r²SCAN+U", "program": "The DFT code, phono3py 4.13 and FourPhonon 1.3, with our own scripts for the force constants", "known_error": "In our test of r²SCAN near 300 K on 44 crystals that are bonded in three dimensions, it lay typically 13% above single crystals' measured values and 50% above polycrystals', and one in ten was off by a factor of 2. None of those was a metal or a magnet, or held hydrogen."}, "notes": ["The conductivity is a mean over directions, for the perfect lattice as it is at 0 K, whether or not that survives to this temperature.", "The force constants were fitted to the forces in 66 randomly displaced supercells, without the long-range forces of Born charges, for which the crystal's gap in r²SCAN+U is too narrow.", "The forces are those of the ferrimagnetic state that was calculated, at 0 K. Heat that the spins carry is left out, and so is their scattering of phonons. That scattering would lower the lattice's part, above all where the spins are disordered. In our test at 300 K, MnF₂, MnO and MnTe, and NiO and Fe₂O₃ with a U, came out at 0.7 to 1.4 times their measured conductivities, but Cr₂O₃ at 3.4 times.", "The strongest bonds set the cubic forces' share, which says little of a loosely held atom.", "The carriers' medians are weighted by the heat that each mode carries, and that of the free path needn't be the product of the other two. These medians follow whichever modes still carry the heat, so more scattering can raise them.", "Branches are counted from the lowest at each wavevector.", "The phonons' mesh has 210 wavevectors, and a listed mode's share of the heat is that of all its equivalent wavevectors together. The modes nearest Γ also stand for the longer waves that the mesh misses, so their shares, and those of the lowest frequencies, depend on the mesh.", "Tunnelling between branches is in the conductivity, and is left out of the shares of the heat and of the medians.", "The crystal is taken as perfectly ordered, and any mixing of its elements on one kind of site, as in a solid solution, would usually lower the conductivity, and greatly if their masses differ widely.", "An element's sites are numbered in the order in which the structure lists them.", "The heat capacity and the diffusivity too are the vibrations' alone.", "Wavevectors q are in the reciprocal axes of the conventional cell.", "The remaining notes are on the crystal's structure and ground state.", "In our tests on oxides, the gap in r²SCAN with a U missed measured ones by 0.5 eV on average, and was about as often too wide as too narrow.", "r²SCAN+U can choose the wrong magnetic order, or give one to a crystal that really has none.", "With a U, an order of the d orbitals can distort a crystal far more than it really does."], "caution": "The crystal's structure or ground state is in some doubt; see the notes after the results.", "values": {"conductivity_W_per_m_K": 10, "conductivity_by_axis_W_per_m_K": {"a": 10, "b": 8.6, "c": 12}, "isotopically_pure_conductivity_W_per_m_K": 10, "conductivity_in_100_nm_grains_W_per_m_K": 5.8, "conductivity_by_axis_within_one_100_nm_grain_W_per_m_K": {"a": 6.2, "b": 4.7, "c": 6.5}, "frequency_below_which_heat_is_carried_in_100_nm_grains_cm-1": {"50%": 87, "90%": 169}, "percent_of_heat_by_the_lowest_three_branches_in_100_nm_grains": 70, "lattice_thermal_diffusivity_mm2_per_s": 3.4, "isochoric_heat_capacity_MJ_per_m3_K": 2.97, "heat_carriers": {"median_free_path_nm": 66, "median_speed_km_per_s": 3.5, "median_lifetime_ps": 17, "percent_of_heat_capacity_that_carries_half_the_heat": 0.6}, "frequency_below_which_heat_is_carried_cm-1": {"50%": 71, "90%": 132}, "percent_of_heat_by_frequency_cm-1": {"0 to 40": 16, "40 to 60": 23, "60 to 80": 21, "80 to 100": 17, "100 to 120": 9, "120 to 140": 5, "140 to 160": 2, "160 to 180": 2, "over 180": 5}, "percent_of_heat_by_branch": {"1": 28, "2": 29, "3": 24, "4": 5, "5": 4, "6": 1, "7 to 78": 9}, "modes_that_carry_the_most_heat": [{"branch": 1, "at": "q = (0, 0, 1/5)", "equivalent_wavevectors": 2, "frequency_cm-1": 28, "speed_km_per_s": 3.6, "lifetime_ps": 140, "percent_of_heat": 4.6}, {"branch": 2, "at": "q = (1/7, 1/3, 1/5)", "equivalent_wavevectors": 8, "frequency_cm-1": 56, "speed_km_per_s": 3.6, "lifetime_ps": 31, "percent_of_heat": 3.4}, {"branch": 3, "at": "q = (0, 0, 1/5)", "equivalent_wavevectors": 2, "frequency_cm-1": 55, "speed_km_per_s": 6.5, "lifetime_ps": 31, "percent_of_heat": 3.3}, {"branch": 3, "at": "q = (0, 1/3, 1/5)", "equivalent_wavevectors": 4, "frequency_cm-1": 84, "speed_km_per_s": 6.1, "lifetime_ps": 19, "percent_of_heat": 3.3}, {"branch": 3, "at": "q = (0, 1/3, 0)", "equivalent_wavevectors": 2, "frequency_cm-1": 67, "speed_km_per_s": 6.5, "lifetime_ps": 24, "percent_of_heat": 3.2}, {"branch": 3, "at": "q = (1/7, 0, 1/5)", "equivalent_wavevectors": 4, "frequency_cm-1": 78, "speed_km_per_s": 6.5, "lifetime_ps": 17, "percent_of_heat": 3.1}, {"branch": 2, "at": "q = (0, 0, 1/5)", "equivalent_wavevectors": 2, "frequency_cm-1": 32, "speed_km_per_s": 3.8, "lifetime_ps": 87, "percent_of_heat": 3.1}, {"branch": 2, "at": "q = (1/7, 0, 0)", "equivalent_wavevectors": 2, "frequency_cm-1": 32, "speed_km_per_s": 3.9, "lifetime_ps": 78, "percent_of_heat": 2.8}], "heat_capacity_weighted_anharmonic_linewidth_percent_of_frequency": 1.6, "cubic_forces_at_classical_thermal_displacements_percent_of_harmonic": 17, "four_phonon_percent_of_heat_carrying_phonons_scattering": 3, "tunnelling_percent_of_conductivity": 4}, "structure": {"cell": {"a": 5.897, "b": 11.343, "c": 8.143}, "sites": [["Ni", "4a", 0.242, 0, 0], ["Ni", "4b", 0, 0.1321, 0.25], ["Ni", "4b", 0, 0.6268, 0.25], ["Cr", "8c", 0.248, 0.374, 0.1195], ["O", "8c", 0.0152, 0.3824, 0.001], ["O", "8c", 0.0169, 0.1192, 0.4991], ["O", "8c", 0.2428, 0.2509, 0.7336], ["O", "8c", 0.2478, 0.0002, 0.7516]], "relaxed_in": "r²SCAN+U (U = 2.4 eV on Ni and 1 eV on Cr)", "starting_structure": "a guess, made by putting other elements into another crystal's structure, and relaxing or resizing it with learned potentials"}, "ground_state": {"method": "r²SCAN+U", "program": "dft", "energy_above_hull_meV_per_atom": 67, "magnetic_order": "ferrimagnetic", "kind_of_order_is_decided_in_this_method": false}, "notes_on_the_results": {"notes": ["The conductivity would be 3% higher without four-phonon scattering, and unchanged in the relaxation-time approximation.", "Our own correction for the longest sound waves, which phono3py's mesh samples poorly, gives 18% of the conductivity.", "The grains' walls are taken to scatter every phonon. The conductivity in grains includes 0.44 W/(m K) of tunnelling, which was calculated again with the walls' scattering added to the modes' widths. The values by axis within one grain include tunnelling.", "Tunnelling isn't calculated again for the mean values without four-phonon scattering and with one isotope of each element, but is held at 0.44 W/(m K).", "By the fitted force constants, the lowest optical mode at Γ is 122 cm⁻¹, moving the atoms mostly along b, with 54% of its kinetic energy on Ni (27% on Ni3 and 23% on Ni2), 26% on Cr and 20% on O (11% on O3); and the lowest mode of the waves that double the cell, at q = (0, 0, 1/2), is 71 cm⁻¹, moving the atoms mostly along b, with 47% of its kinetic energy on Ni (16% on Ni3 and 15% on Ni1), 29% on O and 24% on Cr. A mode can be low because its atoms are heavy, so these shares needn't show which atom is held most loosely.", "A separate calculation of its harmonic spectrum, by frozen waves, found no imaginary mode at its own wavevectors.", "The remaining notes are on the crystal's structure and ground state.", "The crystal's relaxation began in space group Cmce with 26 atoms in the primitive cell, and didn't keep that symmetry.", "The magnetic order is undecided, since the lowest states are too close to rank with confidence."]}, "run_times": {"this_property": ["Drawing of randomly displaced supercells: 4 s on 4 vCPUs (Intel Xeon).", "r²SCAN+U single point, 74 runs (spin-polarised): from 3.5 min (78 atoms, 3×3×3 k-mesh) to 38 min (130 atoms, 24 k-points) on 16 vCPUs, summing to 15 h.", "phono3py and FourPhonon, phonon Boltzmann transport with three-phonon scattering and randomly sampled four-phonon processes, after a fit of force constants to given forces (26 atoms, 210 three-phonon q-points): 4.7 min on 16 vCPUs (Intel Xeon).", "Together these used 242 vCPU-hours."]}}